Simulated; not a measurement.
{"formula": "Ag8SnSe6", "space_group": "Pmn2_1", "property": "Bader charges", "method": {"name": "r²SCAN, with Bader's analysis of the density", "program": "our DFT code", "known_error": "In our tests on over 100 crystals, our DFT code's and VASP's mean charges of an element differed by 0.01 e in the median, and by about 0.3 e at most, in perchlorates, where our DFT code's match a calculation with all the electrons."}, "notes": ["Sites are numbered by element in the order of the structure's list, and are given only where an element's atoms differ by 0.05 e or more.", "A Bader charge is not an oxidation state: in a salt it's usually smaller, and in an alloy it also counts how the atoms share the space.", "Our own script averages the atoms' charges, and gives any maximum of the density on a bond between two like atoms of a non-metal or metalloid to those atoms.", "The values leave out spin–orbit coupling.", "The remaining notes are on the crystal's structure and ground state.", "r²SCAN puts Cu's and Ag's filled d levels too high, so such a compound's gap is typically 0.6 to 1.1 eV too narrow, and can close."], "caution": "The crystal's structure or ground state is in some doubt; see the notes after the results.", "values": {"mean_charges_e": {"Ag": 0.3, "Sn": 1.29, "Se": -0.62}, "charges_of_unlike_sites_e": {"Ag1": 0.33, "Ag2": 0.25, "Ag3": 0.31, "Ag4": 0.32, "Ag5": 0.29, "Se1": -0.51, "Se2": -0.67, "Se3": -0.55, "Se4": -0.65, "Se5": -0.67}, "mean_basin_volumes_Å3": {"Ag": 20.7, "Sn": 19.5, "Se": 27.2}}, "structure": {"cell": {"a": 8.057, "b": 7.843, "c": 11.028}, "sites": [["Ag", "2a", 0, 0.1224, 0], ["Ag", "2a", 0, 0.2096, 0.4288], ["Ag", "4b", 0.2181, 0.6663, 0.0978], ["Ag", "4b", 0.212, 0.612, 0.8244], ["Ag", "4b", 0.1921, 0.0338, 0.2226], ["Sn", "2a", 0, 0.7486, 0.475], ["Se", "2a", 0, 0.3128, 0.2031], ["Se", "2a", 0, 0.5007, 0.6225], ["Se", "2a", 0, 0.7915, 0.9561], ["Se", "2a", 0, 1.0051, 0.613], ["Se", "4b", 0.2405, 0.2538, 0.8479]], "relaxed_in": "r²SCAN", "starting_structure": "a measured one from the Crystallography Open Database"}, "ground_state": {"method": "r²SCAN", "program": "our DFT code", "energy_above_hull_meV_per_atom": 0, "magnetic_order": "none"}, "notes_on_the_results": {"notes": ["The remaining notes are on the crystal's structure and ground state.", "The crystal's relaxation moved far from the starting structure."]}, "run_times": {"this_property": ["Our DFT code, r²SCAN single point with Bader charges (30 atoms, 72 k-points): 65 s on 16 vCPUs (AMD EPYC)."]}}